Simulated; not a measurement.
{"formula": "V3Fe4Al", "space_group": "Pmmm", "property": "Bader charges", "method": {"name": "r²SCAN, with Bader's analysis of the density", "program": "our DFT code", "known_error": "In our tests on over 100 crystals, our DFT code's and VASP's mean charges of an element differed by 0.01 e in the median, and by about 0.3 e at most, in perchlorates, where our DFT code's match a calculation with all the electrons."}, "notes": ["Sites are numbered by element in the order of the structure's list, and are given only where an element's atoms differ by 0.05 e or more.", "A Bader charge is not an oxidation state: in a salt it's usually smaller, and in an alloy it also counts how the atoms share the space.", "Our own script averages the atoms' charges, and gives any maximum of the density on a bond between two like atoms of a non-metal or metalloid to those atoms.", "Electrons between the atoms, as in an electride, count as an atom's unless the density has a maximum there.", "The remaining notes are on the crystal's structure and ground state.", "r²SCAN puts the magnetic metals Cr, Fe and Co too low in energy beside many of their compounds, so one that has been made can seem unstable, most of all where that element is among its competing phases.", "r²SCAN can give a metal moments that are too large, or that the real one lacks, and can choose the wrong order."], "caution": "The crystal's structure or ground state is in some doubt; see the notes after the results.", "values": {"mean_charges_e": {"V": 0.84, "Fe": -0.97, "Al": 1.35}, "charges_of_unlike_sites_e": {"Fe1": -0.74, "Fe2": -1.24, "Fe3": -0.94}, "mean_basin_volumes_Å3": {"V": 10.4, "Fe": 15.2, "Al": 7.9}}, "structure": {"cell": {"a": 2.934, "b": 4.148, "c": 8.233}, "sites": [["V", "1a", 0, 0, 0], ["V", "2r", 0, 0.5, 0.2548], ["Fe", "1f", 0.5, 0.5, 0], ["Fe", "1h", 0.5, 0.5, 0.5], ["Fe", "2s", 0.5, 0, 0.2426], ["Al", "1c", 0, 0, 0.5]], "relaxed_in": "r²SCAN", "starting_structure": "a calculated one from the Alexandria database"}, "ground_state": {"method": "r²SCAN", "program": "our DFT code", "energy_above_hull_meV_per_atom": 93, "magnetic_order": "ferrimagnetic", "kind_of_order_is_decided_in_this_method": false}, "notes_on_the_results": {"notes": ["The remaining notes are on the crystal's structure and ground state.", "The magnetic order is undecided, since the lowest states are too close to rank with confidence."]}, "run_times": {"this_property": ["Our DFT code, r²SCAN single point with Bader charges (8 atoms, 864 k-points, spin-polarised): 39 s on 16 vCPUs (AMD EPYC)."]}}